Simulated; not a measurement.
{"formula": "DyCrB4", "space_group": "Pbam", "property": "electric field gradients and quadrupole couplings", "method": {"name": "r²SCAN", "program": "our DFT code", "known_error": "In our tests on 74 crystals, none a known magnet or with a U, 83 quadrupole couplings lay typically 10% from the measured ones, but small ones can be far off, and in four salts with nearly degenerate d orbitals Fe's Mössbauer splittings were mostly 1.6 to 3 times too large."}, "notes": ["The gradients are for atoms at rest. Vzz is the tensor's principal value of largest size. A coupling is the size of eQVzz/h, for the isotope's tabulated quadrupole moment Q (Stone, IAEA, INDC(NDS)-0833, 2021). A site's number counts its element's sites in the structure's order.", "The gradients are those of the magnetic state, whose order, uneven filling of the orbitals or slight distortion can give a site a gradient or an asymmetry that the structure's symmetry forbids. Where it makes a site's atoms differ, the largest is given. An NQR line leaves out the hyperfine field of that order, which would split it.", "In our tests on five metals of lanthanides with 4f in the core, each relaxed in both codes, our DFT code's and VASP's gradients at atoms other than the lanthanide and Pt differed by up to a quarter, and small ones and their asymmetries by more.", "Any hyperfine field from the 4f moments of Dy is left out.", "The remaining notes are on the crystal's structure and ground state.", "Dy is calculated as trivalent, with its 4f electrons held in the core, so their moment and levels are left out. Its PAW file is pslibrary's, regenerated with an added f projector that was set by agreement with VASP.", "r²SCAN can give a metal moments that are too large, or that the real one lacks, and can choose the wrong order."], "caution": "Some of these results are doubtful; see the notes after them.", "structure": {"cell": {"a": 5.935, "b": 11.476, "c": 3.453}, "sites": [["Dy", "4g", 0.1239, 0.1513, 0], ["Cr", "4g", 0.1262, 0.4173, 0], ["B", "4h", 0.0251, 0.6911, 0.5], ["B", "4h", 0.1132, 0.5465, 0.5], ["B", "4h", 0.1375, 0.9678, 0.5], ["B", "4h", 0.2178, 0.8154, 0.5]], "relaxed_in": "r²SCAN", "starting_structure": "a calculated one from the Materials Project"}, "values": {"sites": {"Dy": {"Vzz_1e21_V_per_m2": null}, "Cr": {"Vzz_1e21_V_per_m2": 2.38, "asymmetry": 0.58, "isotope": "53Cr", "quadrupole_coupling_size_MHz": 8.62, "highest_NQR_line_MHz": 4.54}, "B1": {"Vzz_1e21_V_per_m2": -0.54, "asymmetry": 0.96, "Vzz_axis": "at 28° to its shortest bond (to B)", "isotope": "11B", "quadrupole_coupling_size_MHz": 0.532, "highest_NQR_line_MHz": 0.304}, "B2": {"Vzz_1e21_V_per_m2": 0.59, "asymmetry": 0.41, "Vzz_axis": "along c", "isotope": "11B", "quadrupole_coupling_size_MHz": 0.58, "highest_NQR_line_MHz": 0.298}, "B3": {"Vzz_1e21_V_per_m2": 0.58, "asymmetry": 0.98, "isotope": "11B", "quadrupole_coupling_size_MHz": 0.572, "highest_NQR_line_MHz": 0.329}, "B4": {"Vzz_1e21_V_per_m2": -0.4, "asymmetry": 0.23, "Vzz_axis": "towards a neighbouring B", "isotope": "11B", "quadrupole_coupling_size_MHz": 0.39, "highest_NQR_line_MHz": 0.197}}}, "ground_state": {"method": "r²SCAN", "program": "our DFT code", "energy_above_hull_meV_per_atom": 0, "magnetic_order_without_4f_moments": "antiferromagnetic"}, "notes_on_the_results": {"notes": ["In 10²¹ V/m², Vzz comes out as −5.45 (asymmetry 0.69) at Dy. That isn't given as a value, since the 4f electrons are frozen as a round shell, which leaves out their own gradient.", "By Löwdin's projections, B1's p orbital along the axis of Vzz holds 0.88 electrons, and the two across it 0.85 each on average; B2's p orbital along the axis of Vzz holds 0.90 electrons, and the two across it 0.86 each on average; B3's p orbital along the axis of Vzz holds 0.86 electrons, and the two across it 0.86 each on average. These counts move charge from anions to cations, so they compare only between sites with like neighbours, and to about 0.03 electron. In our tests an imbalance of under 0.2 electron followed the gradient poorly.", "At Cr, a coarser mesh of k-points may change the gradient by up to a quarter, or by 0.04 × 10²¹ V/m² where it is small.", "Where the asymmetry is near 1, Vzz's sign and axis say little."]}, "run_times": {"this_property": ["Our DFT code, r²SCAN single point with electric field gradients, 2 runs (24 atoms, spin-polarised): 61 s (360 k-points) and 3.8 min (756 k-points) on 16 vCPUs (AMD EPYC).", "Our DFT code, r²SCAN single point (24 atoms, 360 k-points, spin-polarised): 2.1 min on 16 vCPUs (AMD EPYC).", "Together these used 1.8 vCPU-hours."]}}